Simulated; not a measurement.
{"formula": "Ti3Pd2Sn3", "space_group": "P-62m", "property": "magnetic ground state among collinear orders", "method": {"name": "r²SCAN", "program": "dft", "known_error": "On metals with no moment on V to Ni or in an f shell in our tests, it told rightly whether a magnet has a net moment or is an antiferromagnet in 4 of 7, gave moments to 7 of 18 that have no magnetic order, and made weak magnets' moments several times too large. Its competing phases and elements may have used any of our builds. Put on one zero, their energies agreed within 0.13 meV per atom in nine of ten, but about one magnetic run in fifty ended in another state."}, "notes": ["The moments are spins alone, and a site's is that within a sphere whose radius is about 0.4 of its atom's shortest bond.", "The values with spin–orbit coupling rest on a further run, with no atom moved and the spins started along c. All the others leave it out."], "caution": "Some of these results are doubtful; see the notes after them.", "structure": {"cell": {"a": 7.498, "c": 3.014}, "sites": [["Ti", "3f", 0.3737, 0, 0], ["Pd", "2d", "1/3", "2/3", 0.5], ["Sn", "3g", 0.7373, 0, 0.5]], "relaxed_in": "r²SCAN", "starting_structure": "a calculated one from the Alexandria database"}, "values": {"magnetic_order": "antiferromagnetic", "kind_of_order_is_decided_in_this_method": true, "net_moment_μB_per_formula_unit": 0.0, "site_moments_μB": {"Ti": [0.45, -0.45, 0.23, -0.23]}, "with_spin_orbit": {"sizes_of_spin_moments_μB": {"Ti": {"from": 0.19, "to": 0.47}}}, "without_it_on_the_same_k_points": {"sizes_of_spin_moments_μB": {"Ti": {"from": 0.19, "to": 0.47}}}, "list_of_orders": [{"order": "the ground state's order (spins opposed in 2/3 of the Ti–Ti pairs at 4.09 Å and none at 4.85 Å)", "energy_meV_per_magnetic_atom": -4.3}, {"order": "parallel spins (0.3 μB on Ti)", "energy_meV_per_magnetic_atom": 0}, {"order": "spins opposed in 2/3 of the Ti–Ti pairs at 4.09 Å and 2/3 at 4.85 Å", "energy_meV_per_magnetic_atom": 0.3}, {"order": "no moments", "energy_meV_per_magnetic_atom": 2.4}]}, "ground_state": {"method": "r²SCAN", "program": "dft", "energy_above_hull_meV_per_atom": 110}, "notes_on_the_results": {"notes": ["By their coarse meshes of k-points, the list's energies can be several meV off.", "Spins are parallel out to 3.01 Å, and opposed in 2/3 of the Ti–Ti pairs at 4.09 Å and in none at 4.85 Å. The spins form (100) layers 1.6 to 2.4 Å apart, three up and three down. DFT often gives a metal weak moments that the real one lacks, so this one's may not be real.", "This is the lowest state found from seven collinear starts. The list's distances and energies, per Ti, are from rougher runs with fewer k-points, on the structure relaxed from parallel spins. With the full k-points, and relaxed only where that promised a gain, this state lies 4.5 meV per Ti below parallel spins. Relaxing this order promised next to no gain, so its structure is the one to which the parallel start relaxed."]}}